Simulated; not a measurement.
{"series": "The cleavage of MAX-phase V2AlC", "what_changes": "the plane", "about": "These values are gathered from the members' own records, and the series may have further members that aren't given here. A pair of members is compared in the methods that have both. The methods disagree on it if two put it in opposite orders, each by more than any stated margin, and it's otherwise too close to tell if one is within that margin. Signs are counted likewise. A percentage is null where the mean size is within the margin. Agreement between methods doesn't show that they're right.", "quantities": [{"quantity": "the lowest relaxed work of separation, in J/m²", "methods_and_checks": ["The work of separation is the energy to part the crystal at a cut, per unit area, and so is the sum of the two new faces' energies. The rigid one moves the two sides apart with no atom relaxed, and the traction is its slope with the opening. r²SCAN relaxed a member in VASP 6.6.1 (a patched build), and any other functional is a single point on its structures, strained to its own lattice but for HSE06 and r²SCAN+rVV10. The main method missed its check against published measurements, most of them taken from abstracts or at second hand: Griffith's toughness was off by 64% (1.3 MPa√m) at the median of 12 measured planes of metallic crystals, and too low in 9, as plastic flow adds to the real one, and the order was right in 60% of the pairs whose measurements differ by over 30%. The plane of lowest toughness was one that is seen to cleave most readily in 36 of 47 crystals."], "members": [{"member": "(0 0 0 1)", "note": "From either of two starts, a single point for PBEsol's value kept under half the moments of the state that it repeats, so it may be another magnetic state's. From either of two starts, a single point for RPBE's value kept under half the moments of the state that it repeats, so it may be another magnetic state's. r²SCAN gave the host's atoms at the faces moments of up to 0.47 μB, though the crystal isn't a magnet. It tends to overstate metals' magnetism.", "r2SCAN": 5.0, "PBEsol": 5.04, "RPBE": 4.35, "r2SCAN+rVV10": 5.44}, {"member": "(1 0 -1 0)", "note": "No wider cell was searched. From either of two starts, a single point for PBEsol's value kept under half the moments of the state that it repeats, so it may be another magnetic state's. From either of two starts, a single point for RPBE's value kept under half the moments of the state that it repeats, so it may be another magnetic state's. r²SCAN+rVV10 gave no result. Its run crashed, or ran out of time or memory. r²SCAN gave the host's atoms at the faces moments of up to 0.92 μB, though the crystal isn't a magnet. It tends to overstate metals' magnetism.", "r2SCAN": 4.61, "PBEsol": 4.96, "RPBE": 3.91}, {"member": "(1 1 -2 0)", "note": "No wider cell was searched. From either of two starts, a single point for PBEsol's value kept under half the moments of the state that it repeats, so it may be another magnetic state's. From either of two starts, a single point for RPBE's value kept under half the moments of the state that it repeats, so it may be another magnetic state's. r²SCAN gave the host's atoms at the faces moments of up to 1.32 μB, though the crystal isn't a magnet. It tends to overstate metals' magnetism.", "r2SCAN": 5.88, "PBEsol": 6.38, "RPBE": 5.22, "r2SCAN+rVV10": 6.4}], "agreement": {"margin": 0.03, "all methods": {"on_each_member's_sign": {"agree": 3, "disagree": 0}, "on_each_pair's_order": {"agree": 3, "disagree": 0}}, "PBEsol against r2SCAN": {"on_each_member's_sign": {"agree": 3, "disagree": 0}, "on_each_pair's_order": {"agree": 3, "disagree": 0}, "mean_difference": 0.297, "mean_absolute_difference_as_percent_of_the_mean_size": 5.7, "mean_absolute_difference_in_changes_between_members_as_percent_of_their_mean_size": 36.2}, "RPBE against r2SCAN": {"on_each_member's_sign": {"agree": 3, "disagree": 0}, "on_each_pair's_order": {"agree": 3, "disagree": 0}, "mean_difference": -0.67, "mean_absolute_difference_as_percent_of_the_mean_size": 13.0, "mean_absolute_difference_in_changes_between_members_as_percent_of_their_mean_size": 3.9}, "r2SCAN+rVV10 against r2SCAN": {"on_each_member's_sign": {"agree": 2, "disagree": 0}, "on_each_pair's_order": {"agree": 1, "disagree": 0}, "mean_difference": 0.48, "mean_absolute_difference_as_percent_of_the_mean_size": 8.8, "mean_absolute_difference_in_changes_between_members_as_percent_of_their_mean_size": 9.1}}}, {"quantity": "the rigid work of separation, in J/m²", "methods_and_checks": ["The work of separation is the energy to part the crystal at a cut, per unit area, and so is the sum of the two new faces' energies. The rigid one moves the two sides apart with no atom relaxed, and the traction is its slope with the opening. r²SCAN relaxed a member in VASP 6.6.1 (a patched build), and any other functional is a single point on its structures, strained to its own lattice but for HSE06 and r²SCAN+rVV10. The main method missed its check against published measurements, most of them taken from abstracts or at second hand: Griffith's toughness was off by 64% (1.3 MPa√m) at the median of 12 measured planes of metallic crystals, and too low in 9, as plastic flow adds to the real one, and the order was right in 60% of the pairs whose measurements differ by over 30%. The plane of lowest toughness was one that is seen to cleave most readily in 36 of 47 crystals."], "members": [{"member": "(0 0 0 1)", "note": "From either of two starts, a single point for PBEsol's value kept under half the moments of the state that it repeats, so it may be another magnetic state's. From either of two starts, a single point for RPBE's value kept under half the moments of the state that it repeats, so it may be another magnetic state's. r²SCAN gave the host's atoms at the faces moments of up to 0.47 μB, though the crystal isn't a magnet. It tends to overstate metals' magnetism.", "r2SCAN": 5.04, "PBEsol": 5.13, "RPBE": 4.43, "r2SCAN+rVV10": 5.48}, {"member": "(1 0 -1 0)", "note": "No wider cell was searched. From either of two starts, a single point for PBEsol's value kept under half the moments of the state that it repeats, so it may be another magnetic state's. From either of two starts, a single point for RPBE's value kept under half the moments of the state that it repeats, so it may be another magnetic state's. r²SCAN+rVV10 gave no result. Its run crashed, or ran out of time or memory. r²SCAN gave the host's atoms at the faces moments of up to 0.92 μB, though the crystal isn't a magnet. It tends to overstate metals' magnetism.", "r2SCAN": 5.07, "PBEsol": 5.54, "RPBE": 4.45}, {"member": "(1 1 -2 0)", "note": "No wider cell was searched. From either of two starts, a single point for PBEsol's value kept under half the moments of the state that it repeats, so it may be another magnetic state's. From either of two starts, a single point for RPBE's value kept under half the moments of the state that it repeats, so it may be another magnetic state's. r²SCAN gave the host's atoms at the faces moments of up to 1.32 μB, though the crystal isn't a magnet. It tends to overstate metals' magnetism.", "r2SCAN": 6.12, "PBEsol": 6.67, "RPBE": 5.52, "r2SCAN+rVV10": 6.63}], "agreement": {"margin": 0.03, "all methods": {"on_each_member's_sign": {"agree": 3, "disagree": 0}, "on_each_pair's_order": {"agree": 2, "disagree": 0, "too_close_to_tell": 1}}, "PBEsol against r2SCAN": {"on_each_member's_sign": {"agree": 3, "disagree": 0}, "on_each_pair's_order": {"agree": 2, "disagree": 0, "too_close_to_tell": 1}, "mean_difference": 0.37, "mean_absolute_difference_as_percent_of_the_mean_size": 6.8, "mean_absolute_difference_in_changes_between_members_as_percent_of_their_mean_size": 42.6}, "RPBE against r2SCAN": {"on_each_member's_sign": {"agree": 3, "disagree": 0}, "on_each_pair's_order": {"agree": 2, "disagree": 0, "too_close_to_tell": 1}, "mean_difference": -0.61, "mean_absolute_difference_as_percent_of_the_mean_size": 11.3, "mean_absolute_difference_in_changes_between_members_as_percent_of_their_mean_size": 1.9}, "r2SCAN+rVV10 against r2SCAN": {"on_each_member's_sign": {"agree": 2, "disagree": 0}, "on_each_pair's_order": {"agree": 1, "disagree": 0}, "mean_difference": 0.475, "mean_absolute_difference_as_percent_of_the_mean_size": 8.5, "mean_absolute_difference_in_changes_between_members_as_percent_of_their_mean_size": 6.5}}}, {"quantity": "the peak of the rigid traction, in GPa", "methods_and_checks": ["The work of separation is the energy to part the crystal at a cut, per unit area, and so is the sum of the two new faces' energies. The rigid one moves the two sides apart with no atom relaxed, and the traction is its slope with the opening. r²SCAN relaxed a member in VASP 6.6.1 (a patched build), and any other functional is a single point on its structures, strained to its own lattice but for HSE06 and r²SCAN+rVV10. The main method missed its check against published measurements, most of them taken from abstracts or at second hand: Griffith's toughness was off by 64% (1.3 MPa√m) at the median of 12 measured planes of metallic crystals, and too low in 9, as plastic flow adds to the real one, and the order was right in 60% of the pairs whose measurements differ by over 30%. The plane of lowest toughness was one that is seen to cleave most readily in 36 of 47 crystals."], "members": [{"member": "(0 0 0 1)", "note": "From either of two starts, a single point for PBEsol's value kept under half the moments of the state that it repeats, so it may be another magnetic state's. From either of two starts, a single point for RPBE's value kept under half the moments of the state that it repeats, so it may be another magnetic state's. r²SCAN gave the host's atoms at the faces moments of up to 0.47 μB, though the crystal isn't a magnet. It tends to overstate metals' magnetism.", "r2SCAN": 31.7, "PBEsol": 30.8, "RPBE": 27.6, "r2SCAN+rVV10": 32.6}, {"member": "(1 0 -1 0)", "note": "No wider cell was searched. From either of two starts, a single point for PBEsol's value kept under half the moments of the state that it repeats, so it may be another magnetic state's. From either of two starts, a single point for RPBE's value kept under half the moments of the state that it repeats, so it may be another magnetic state's. r²SCAN+rVV10 gave no result. Its run crashed, or ran out of time or memory. r²SCAN gave the host's atoms at the faces moments of up to 0.92 μB, though the crystal isn't a magnet. It tends to overstate metals' magnetism.", "r2SCAN": 38.2, "PBEsol": 39.6, "RPBE": 34.1}, {"member": "(1 1 -2 0)", "note": "No wider cell was searched. From either of two starts, a single point for PBEsol's value kept under half the moments of the state that it repeats, so it may be another magnetic state's. From either of two starts, a single point for RPBE's value kept under half the moments of the state that it repeats, so it may be another magnetic state's. r²SCAN gave the host's atoms at the faces moments of up to 1.32 μB, though the crystal isn't a magnet. It tends to overstate metals' magnetism.", "r2SCAN": 42.7, "PBEsol": 44.1, "RPBE": 38.2, "r2SCAN+rVV10": 43.9}], "agreement": {"margin": 0.3, "all methods": {"on_each_member's_sign": {"agree": 3, "disagree": 0}, "on_each_pair's_order": {"agree": 3, "disagree": 0}}, "PBEsol against r2SCAN": {"on_each_member's_sign": {"agree": 3, "disagree": 0}, "on_each_pair's_order": {"agree": 3, "disagree": 0}, "mean_difference": 0.633, "mean_absolute_difference_as_percent_of_the_mean_size": 3.3, "mean_absolute_difference_in_changes_between_members_as_percent_of_their_mean_size": 20.9}, "RPBE against r2SCAN": {"on_each_member's_sign": {"agree": 3, "disagree": 0}, "on_each_pair's_order": {"agree": 3, "disagree": 0}, "mean_difference": -4.23, "mean_absolute_difference_as_percent_of_the_mean_size": 11.3, "mean_absolute_difference_in_changes_between_members_as_percent_of_their_mean_size": 3.6}, "r2SCAN+rVV10 against r2SCAN": {"on_each_member's_sign": {"agree": 2, "disagree": 0}, "on_each_pair's_order": {"agree": 1, "disagree": 0}, "mean_difference": 1.05, "mean_absolute_difference_as_percent_of_the_mean_size": 2.8, "mean_absolute_difference_in_changes_between_members_as_percent_of_their_mean_size": 2.7}}}, {"quantity": "Griffith's toughness at its least, in MPa√m", "methods_and_checks": ["The work of separation is the energy to part the crystal at a cut, per unit area, and so is the sum of the two new faces' energies. The rigid one moves the two sides apart with no atom relaxed, and the traction is its slope with the opening. r²SCAN relaxed a member in VASP 6.6.1 (a patched build), and any other functional is a single point on its structures, strained to its own lattice but for HSE06 and r²SCAN+rVV10. The main method missed its check against published measurements, most of them taken from abstracts or at second hand: Griffith's toughness was off by 64% (1.3 MPa√m) at the median of 12 measured planes of metallic crystals, and too low in 9, as plastic flow adds to the real one, and the order was right in 60% of the pairs whose measurements differ by over 30%. The plane of lowest toughness was one that is seen to cleave most readily in 36 of 47 crystals."], "members": [{"member": "(0 0 0 1)", "note": "From either of two starts, a single point for PBEsol's value kept under half the moments of the state that it repeats, so it may be another magnetic state's. From either of two starts, a single point for RPBE's value kept under half the moments of the state that it repeats, so it may be another magnetic state's. r²SCAN gave the host's atoms at the faces moments of up to 0.47 μB, though the crystal isn't a magnet. It tends to overstate metals' magnetism.", "r2SCAN": 1.31}, {"member": "(1 0 -1 0)", "note": "No wider cell was searched. From either of two starts, a single point for PBEsol's value kept under half the moments of the state that it repeats, so it may be another magnetic state's. From either of two starts, a single point for RPBE's value kept under half the moments of the state that it repeats, so it may be another magnetic state's. r²SCAN+rVV10 gave no result. Its run crashed, or ran out of time or memory. r²SCAN gave the host's atoms at the faces moments of up to 0.92 μB, though the crystal isn't a magnet. It tends to overstate metals' magnetism.", "r2SCAN": 1.24}, {"member": "(1 1 -2 0)", "note": "No wider cell was searched. From either of two starts, a single point for PBEsol's value kept under half the moments of the state that it repeats, so it may be another magnetic state's. From either of two starts, a single point for RPBE's value kept under half the moments of the state that it repeats, so it may be another magnetic state's. r²SCAN gave the host's atoms at the faces moments of up to 1.32 μB, though the crystal isn't a magnet. It tends to overstate metals' magnetism.", "r2SCAN": 1.4}]}]}